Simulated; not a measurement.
{"formula": "Na2MgGeO4", "space_group": "Pc", "property": "refractive index and optical absorption", "method": {"name": "r²SCAN by independent particles, moved to HSE06's gap, without excitons, local fields, phonons or spin–orbit coupling", "program": "dft", "known_error": "In our tests on 54 crystals with direct gaps over 1.2 eV, it missed the refractive index measured below the gap by 3% on average, while Abbe numbers were about a quarter too high, and absorption near the edge was often only half the measured."}, "notes": ["The remaining notes are on the crystal's structure and ground state.", "The gap in r²SCAN is typically 20 to 30% too narrow, by our tests."], "structure": {"cell": {"a": 5.33, "b": 5.625, "c": 8.89, "beta": 126.78}, "sites": [["Na", "2a", 0, 0.1731, 0], ["Na", "2a", 0.2534, 0.3204, 0.7554], ["Mg", "2a", 0.7367, 0.3165, 0.2499], ["Ge", "2a", 0.4853, 0.1833, 0.5027], ["O", "2a", 0.1305, 0.2072, 0.4749], ["O", "2a", 0.4243, 0.2938, 0.2982], ["O", "2a", 0.5942, 0.1187, 0.031], ["O", "2a", 0.7715, 0.3477, 0.704]], "relaxed_in": "r²SCAN", "starting_structure": "a calculated one from the Materials Cloud three-dimensional crystals database, as copied in the data set Massive Atomic Diversity"}, "values": {"refractive_index_at_long_wavelengths": 1.59, "electronic_permittivity": 2.53, "refractive_index_at_589_nm": 1.61, "birefringence_at_long_wavelengths": 0.006, "birefringence_at_589_nm": 0.007, "abbe_number": 46, "onset_of_direct_absorption_at_1_per_μm_eV": 5.49, "onset_above_band_gap_eV": 0.32, "onset_of_direct_absorption_at_10_per_μm_eV": 5.93, "direct_absorption_at_589_nm_per_μm": 0, "efficiency_of_an_ideal_solar_cell_0.5_μm_thick_by_direct_absorption_percent": 0.0}, "ground_state": {"method": "r²SCAN", "program": "dft", "energy_above_hull_meV_per_atom": 0, "magnetic_order": "none"}, "notes_on_the_results": {"notes": ["Every transition is moved up by 1.12 eV, which makes the least direct gap 5.27 eV, as in HSE06. The band gap in HSE06 is 5.16 eV, and without phonons nothing is absorbed between the two.", "The transition across r²SCAN's least direct gap, at Γ, is forbidden or nearly so: its Kane energy 2|p|²/m is under 0.01 eV. The first transition at that point whose mean Kane energy is 1 eV or more lies 0.17 eV higher.", "Some polarisation reaches 1 per μm at 5.44 eV, and at 5.63 eV all of them do, a spread of 0.19 eV. The first polarisation lies along a and the last perpendicular to the ab plane, 88° apart.", "Up to 12 eV, the mean ε₂, smoothed, has peaks of 1.7 at 8.3 eV, 1.7 at 9.1 eV and 2.2 at 10.3 eV.", "The onsets share the error of HSE06's gap. In our tests on crystals other than halides to which it gave 4 to 6 eV, HSE06 missed 14 measured band gaps by 0.4 eV on average, nearly always too narrow, and 28 edges of absorption by as much, either way."]}, "run_times": {"this_property": ["HSE06 single point with band energies (16 atoms, 36 k-points, bands at 6 k-points): 77 s on 16 vCPUs (Intel Xeon).", "r²SCAN single point with independent-particle optics, 2 runs (16 atoms, 72 k-points): 19 s (1 k-point for the optics, 28 empty bands) and 3.8 min (47 empty bands) on 4 vCPUs (AMD EPYC).", "Together these used 37 vCPU-minutes."]}}